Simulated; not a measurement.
{"formula": "SrCu2Sn2", "space_group": "C2/m", "property": "pair of antisites", "of": {"defect": "Cu and Sn on each other's sites", "charge": 0}, "method": {"name": "r²SCAN supercell, relaxed in a fixed cell", "program": "dft", "known_error": "It wasn't checked against measurement; in our tests larger cells changed it by up to 0.52 eV, and may change it by more where the two atoms aren't neighbours or leave their sites."}, "notes": ["Two nearby atoms of unlike elements, from among Cu, Sn and Sr, were exchanged in a supercell of 50 atoms that repeats every 9.7 Å, and all atoms were relaxed in the fixed cell.", "The values leave out spin–orbit coupling."], "caution": "The crystal's structure or ground state is in some doubt; see the notes after the results.", "values": {"energy_to_exchange_two_nearby_atoms_eV": 1.21}, "structure": {"cell": {"a": 11.261, "b": 4.305, "c": 4.846, "beta": 107.93}, "sites": [["Sr", "2a", 0, 0, 0], ["Cu", "4i", 0.2592, 0, 0.862], ["Sn", "4i", 0.3533, 0, 0.4262]], "relaxed_in": "r²SCAN", "starting_structure": "a calculated one from the Materials Project"}, "ground_state": {"method": "r²SCAN", "program": "dft", "energy_above_hull_meV_per_atom": 0, "magnetic_order": "none"}, "notes_on_the_results": {"notes": ["The cheapest pair that stays exchanged is Cu–Sn (2.64 Å), whose exchange takes 1.21 eV.", "The mean distance to the atoms that were nearest to each site goes from 2.62 to 2.83 Å with Sn on Cu's site (3 Cu and 3 Sn, which end at 2.60 to 3.01 Å) and from 2.64 to 2.57 Å with Cu on Sn's site (1 Sn and 3 Cu, which end at 2.42 to 2.63 Å). The only distance that shortens by 0.4 Å or more, to under 3.6 Å, is Cu–Sn, from 3.16 to 2.73 Å.", "A learned potential (PET-OMat) gave DFT its first guesses, and found no other low minimum by pushing the atoms around this pair, leaving aside any in which it goes back. Also relaxed: Cu–Sn (2.61 Å), 0.04 eV higher; Cu–Sn (2.66 Å), 0.15 eV higher. Part of that comparison is only on the relaxation's coarser k-points. Cu–Sr (3.19 Å), Cu–Sr (3.36 Å) and Cu–Sr (4.30 Å) don't count, since on relaxing one of the two atoms goes back to its own site. Further pairs were relaxed only with that potential, which puts Sn–Sr (3.50 Å), Sn–Sr (3.71 Å) and Sn–Sr (3.88 Å) higher, though it can misrank them.", "The remaining notes are on the crystal's structure and ground state.", "Learned potentials relaxed some other structures of this formula and put them higher, and DFT didn't calculate them, so one may still be lower."]}, "run_times": {"this_property": ["The learned potential PET-OMat, relaxations of a supercell with an antisite pair, 2 runs (50 atoms): 25 s (1 defect position) and 35 s (8 defect positions) on 16 vCPUs (AMD EPYC).", "r²SCAN relaxation in a fixed cell, 7 runs (50 atoms, 20 k-points): from 1.8 min (4 steps) to 3.3 min (18 steps) on 16 vCPUs, summing to 15 min.", "r²SCAN single point, 15 runs: from 37 s (5 atoms, 1,200 k-points) to 7.3 min (50 atoms, 120 k-points) on 16 vCPUs, summing to 34 min.", "r²SCAN single point (5 atoms, 200 k-points): 12 s on 4 vCPUs (Intel Xeon).", "Together these used 13 vCPU-hours.", "Its runs, timed or not, include those on the perfect crystal."]}}